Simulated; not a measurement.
{"about": "The threshold displacement energy is the least kinetic energy that one atom of a crystal has to be given for a defect to be left behind. It decides which ions and electrons damage the crystal in plasma etching, ion implantation and electron microscopy, and it depends strongly on the direction of the kick.", "case": "As, bonded to 4 Ga, in GaAs (zinc blende structure), kicked in one direction (random direction 6, along [0.17 −1 0.01], 48° from pointing at a bonded neighbour)", "series": ["Displacing As, bonded to 4 Ga, in GaAs (zinc blende structure), as the kick's direction (indexed in cubic axes) changes", "Displacing an atom X, bonded to 4 A, in crystals AX of the zinc blende structure, with the kick's direction fixed (random direction 6, along [0.17 −1 0.01], 48° from pointing at a bonded neighbour), as the crystal changes"], "method": "Born–Oppenheimer molecular dynamics in r²SCAN, in VASP (plane waves to 300 eV, the PAW files Ga, As, one mean-value k-point, no spin, and Gaussian smearing of 0.1 eV), in a cell of 144 atoms at the lattice constants of r²SCAN. One atom of the relaxed crystal is given the kick, and our own velocity Verlet integrator moves the atoms on VASP's forces. Friction on the half of the atoms that lie farthest from the kick stands in for the rest of the crystal. A trajectory ends once every atom is back on a site of its own element, though not necessarily its first one, or once the damage has stopped changing. What is left is then relaxed, and counts as damage if an atom is still out of place and the cell lies over 0.5 eV above the perfect one. The kick is raised in strides of 20%, or more while no atom gets far, and the first stride that leaves damage is halved. Where an atom first went over 1.8 bonds and came back, at under two thirds of the threshold, the kicks 9.5% on either side are tried too.", "limits": "The nuclei are classical and start at rest, with no thermal or zero-point motion, which would blur the threshold. The electrons stay in their lowest state without spin, so excited states and doping play no part. The cell as a whole is neutral, though a vacancy and an interstitial in it can take opposite charges. Damage counts as lasting if it's still there at the end, however small the barrier to its healing, so much of it may not survive at room temperature. A stronger kick doesn't always leave more damage, and a narrow window of damage can be missed between the kicks that were tried, or below them.", "tests_of_the_method": "The cell's size, the friction and the rules for ending a trajectory were tested without DFT, on 180 thresholds in eight classical models of Si, diamond, SiC, GaN, CdTe, quartz and MgO, against longer runs in cells of about 4,000 atoms with no friction, and with the damage relaxed in both. Of the thresholds for any damage, 60% were the same and 86% within 20%, but 8% differed by over a factor of 1.5, and those for a vacancy and an interstitial did about as well. In the same models a search in steps of 9.5% found a lower window of damage in a tenth of the cases, a median 30% lower. The PAW files' errors at short range are from two free atoms' energy in r²SCAN, in VASP at 400 eV, less that with all electrons, in PySCF. Of 24 relaxed vacancy–interstitial pairs that were drawn at random (in Al2O3, AlN, GaAs, Ge, MgO, Si3N4, SiC, SiGe, SiO2), and run for 0.5 ps at about 250 K, 24 lasted. ", "lab_check": "In tetrahedral semiconductors this method passed its check against measurements. It sets r²SCAN's least threshold for a vacancy and an interstitial, over 10 to 16 directions, against one study's least threshold for each atom, as measured by irradiation with electrons: Si in Si, 10.4 against 12.9 eV (−19%, Loferski and Rappaport, Phys. Rev. 111, 432 (1958)); Ge in Ge, 9.52 against 14.5 eV (−34%, Loferski and Rappaport, Phys. Rev. 111, 432 (1958)); C in diamond, 31.1 against 35 eV (−11%, Phys. Rev. B 14, 3690 (1976)); C in SiC (3C), 18 against 21 eV (−14%, Limoge, C. R. Physique 9, 370 (2008)); As in GaAs, 10.4 against 10 eV (+4%, Barry et al., IEEE Trans. Nucl. Sci. 37, 1726 (1990)); P in InP, 10.4 against 8 eV (+30%, Massarani and Bourgoin, Phys. Rev. B 34, 2470 (1986)); Ga in GaN, 23.7 against 19 eV (+25%, IEEE Trans. Nucl. Sci. (2002)). The median error is 19%, against a pass mark of 25%. Of the 13 pairs whose measured values differ by a factor of 1.5 or more, 11 are in the right order, against a mark of 80%, and the error in their log ratios is 32% of those ratios' size, against a mark of 50%. Our rule for an empty site was changed after InP's first results had been seen. That is 7 of the 14 atoms that were planned, and the rest were left out for their cost and their little use in chips. Indium in InP wasn't among them, as its two measurements disagree (3 to 4 eV, and 6.7), but our 10.4 eV is at least 55% over both, and with 6.7 the pairs' order would just miss its mark. Our damage may be among any element and has to last only a picosecond or less, whereas a measurement is put down to one element, and sees only defects that last far longer.", "crystal_in_r²SCAN": {"name": "GaAs (zinc blende structure)", "axes_in_which_directions_are_indexed_Å": {"a": [5.67, 0.0, 0.0], "b": [0.0, 5.67, 0.0], "c": [0.0, 0.0, 5.67]}, "volume_per_atom_Å³": 22.78, "masses_Da": {"Ga": 69.72, "As": 74.92}, "shortest_distance_between_the_supercell's_images_Å": 16.5, "the_struck_atom's_bonds_Å": {"Ga": [2.46, 2.46, 2.46, 2.46]}, "the_struck_atom's_Bader_charge": -0.66, "mean_Bader_charges": {"Ga": 0.66, "As": -0.66}}, "direction": {"name": "random direction 6, along [0.17 −1 0.01], 48° from pointing at a bonded neighbour", "unit_vector": [0.166, -0.986, 0.014], "atoms_near_its_line": [{"element": "Ga", "ahead_Å": 1.14, "aside_Å": 2.17}, {"element": "Ga", "ahead_Å": 1.65, "aside_Å": 1.82}, {"element": "As", "ahead_Å": 3.27, "aside_Å": 2.33}, {"element": "Ga", "ahead_Å": 4.41, "aside_Å": 1.63}]}, "threshold_displacement_energy_in_r²SCAN": {"for_any_lasting_damage": {"eV": 15.0, "between_eV": [14.3, 15.7]}, "for_a_vacancy_and_an_interstitial": {"eV": 15.0, "between_eV": [14.3, 15.7]}, "about": "Each is the middle of the two kicks that it lies between. The second needs an empty site: one that is left over when as many sites as possible are each given an atom of their own, within 0.8 of their shortest bond, or 0.65 for an atom of another element that has a nearer site. The second is usually sought up to three times the first, or 153 eV. The first also counts switched bonds and swapped atoms, if they cost over 0.5 eV. Either counts damage among any of the crystal's elements, and not only the struck one."}, "kicks_tried_in_r²SCAN": [{"kick_eV": 6.91, "outcome": "no damage: the crystal healed", "farthest_move_of_the_struck_atom_Å": 1.58, "most_kinetic_energy_of_another_atom_eV": 1.3, "fs": 179, "steps": 33, "drift_in_energy_as_percent_of_the_kick": -0.1}, {"kick_eV": 9.95, "outcome": "no damage: the crystal healed", "farthest_move_of_the_struck_atom_Å": 2.45, "most_kinetic_energy_of_another_atom_eV": 1.5, "fs": 393, "steps": 69, "drift_in_energy_as_percent_of_the_kick": 0.0}, {"kick_eV": 11.9, "outcome": "no damage: the crystal healed", "farthest_move_of_the_struck_atom_Å": 2.95, "most_kinetic_energy_of_another_atom_eV": 1.7, "fs": 425, "steps": 79, "drift_in_energy_as_percent_of_the_kick": 0.1}, {"kick_eV": 14.3, "outcome": "no damage: the crystal healed", "farthest_move_of_the_struck_atom_Å": 3.63, "most_kinetic_energy_of_another_atom_eV": 1.9, "fs": 682, "steps": 117, "drift_in_energy_as_percent_of_the_kick": 0.3}, {"kick_eV": 15.7, "outcome": "damage (empty sites: 1 As; atoms between sites or sharing one: 2 As and 1 Ga)", "farthest_move_of_the_struck_atom_Å": 5.41, "most_kinetic_energy_of_another_atom_eV": 1.4, "stored_energy_eV": 7.42, "fs": 801, "steps": 128, "drift_in_energy_as_percent_of_the_kick": 0.4}, {"kick_eV": 17.2, "outcome": "damage (empty sites: 1 As; atoms midway into an empty site, as part of a split vacancy: 1 Ga; atoms between sites or sharing one: 1 As and 1 Ga)", "farthest_move_of_the_struck_atom_Å": 5.52, "most_kinetic_energy_of_another_atom_eV": 1.5, "stored_energy_eV": 7.3, "fs": 748, "steps": 126, "drift_in_energy_as_percent_of_the_kick": 0.3}], "course_of_the_weakest_damaging_kick_in_r²SCAN": {"kick_eV": 15.7, "columns": ["fs", "the struck atom's distance from its site, Å", "its kinetic energy, eV", "the cell's potential energy, eV"], "rows": [[6.57, 0.41, 14.75, 0.95], [8.39, 0.53, 14.2, 1.49], [12.16, 0.75, 12.84, 2.78], [18.21, 1.08, 10.64, 4.61], [27.2, 1.52, 8.61, 5.67], [39.64, 2.07, 7.11, 6.72], [59.62, 2.84, 4.32, 9.65], [91.76, 3.52, 1.23, 11.38], [133.45, 3.99, 0.5, 11.94], [200.95, 4.76, 0.63, 12.2], [305.5, 5.37, 0.25, 11.49], [455.5, 4.97, 0.36, 10.92], [680.5, 4.48, 0.01, 10.27]], "highest_potential_energy": {"eV": 12.36, "as_percent_of_the_kick": 79, "fs": 193.5, "the_struck_atom's_distance_from_its_site_Å": 4.67}, "most_kinetic_energy_of_another_atom": {"element": "Ga", "eV": 1.39, "fs": 34.5}, "closest_approaches_Å": {"As–As": 2.18, "As–Ga": 1.98, "Ga–Ga": 2.25}, "error_of_the_PAW_files_for_two_free_atoms_that_close_as_percent_of_the_kick": {"As–As": -0.1, "As–Ga": 0.2}}, "what_it_leaves_in_r²SCAN": {"kick_eV": 15.7, "the_struck_atom_ends": "sharing a site of As with an atom of As, 4.6 Å from its start", "empty_sites": [{"element": "As", "from_the_struck_atom's_site_Å": 0.0}], "atoms_out_of_place": 3, "those_atoms": [{"atom": "the struck As (number 1)", "moved_Å": 4.61, "nearest_site": "As", "from_that_site_Å": 1.57, "from_the_nearest_empty_site_or_its_periodic_image_Å": 4.61, "shares_that_site_with_number": 101, "neighbours_Å": [["Ga", 2.32], ["As", 2.36], ["Ga", 2.54], ["As", 2.86], ["Ga", 3.01]]}, {"atom": "another Ga (number 0)", "moved_Å": 1.19, "nearest_site": "Ga", "from_that_site_Å": 1.19, "from_the_nearest_empty_site_or_its_periodic_image_Å": 2.22, "neighbours_Å": [["As", 2.5], ["As", 2.53], ["As", 2.54], ["Ga", 2.56]]}, {"atom": "another As (number 101)", "moved_Å": 0.94, "nearest_site": "As", "from_that_site_Å": 0.94, "from_the_nearest_empty_site_or_its_periodic_image_Å": 6.24, "shares_that_site_with_number": 1, "neighbours_Å": [["As", 2.36], ["Ga", 2.4], ["Ga", 2.46], ["Ga", 2.48]]}], "atoms_that_took_a_like_atom's_site": 0, "stored_energy_eV": 7.42, "stored_as_percent_of_the_kick": 47}, "energies_by_method": {"about": "Single points in VASP, without spin, on the r²SCAN structures from the kick of 15.7 eV, each less the perfect cell's energy in the same method. They show how far the methods agree on the energies behind the threshold, and aren't thresholds themselves.", "potential_energy_of_its_highest_frame": {"r²SCAN": {"eV": 12.36}, "PBEsol": {"eV": 10.79, "percent_over_r²SCAN": -12.7}, "RPBE": {"eV": 11.28, "percent_over_r²SCAN": -8.7}, "HSE06": {"eV": 12.59, "percent_over_r²SCAN": 1.8}, "with_other_settings": {"r²SCAN on four k-points": {"eV": 12.24, "percent_over_r²SCAN": -1.0}}, "the_methods_agree_on_its_sign": true}, "energy_stored_in_the_relaxed_damage": {"r²SCAN": {"eV": 7.42}, "PBEsol": {"eV": 6.49, "percent_over_r²SCAN": -12.5}, "RPBE": {"eV": 6.92, "percent_over_r²SCAN": -6.6}, "HSE06": {"eV": 7.39, "percent_over_r²SCAN": -0.4}, "with_other_settings": {"r²SCAN on four k-points": {"eV": 7.31, "percent_over_r²SCAN": -1.4}}, "the_methods_agree_on_its_sign": true}, "spin": "In r²SCAN, a start from parallel moments on the atoms around the damage finds no lower state with spin."}, "projectiles_from_r²SCAN's_threshold_for_any_damage": {"about": "The least energy with which each could hand a free atom of this element 15.0 eV, in one head-on collision. These aren't a real ion's thresholds: it loses energy on its way in and pushes on several atoms at once, but in a compound can hand on more by way of another element's atom.", "ions_eV": {"H": 286.0, "He": 77.9, "B": 34.0, "F": 23.2, "Ar": 16.5, "As": 15.0, "Xe": 16.2}, "electron_keV": 375.0}, "further_tests": ["In one r²SCAN trajectory at about 240 K, the relaxed damage from the kick of 15.7 eV was still there after 0.5 ps."], "structures": {"about": "Lengths are in Å, positions are Cartesian, and atoms are counted from 0.", "primitive_cell": {"symbols": ["Ga", "As"], "cell": [[0.0, 2.8349, 2.8349], [2.8349, 0.0, 2.8349], [2.8349, 2.8349, 0.0]], "positions": [[0.0, 0.0, 0.0], [1.4174, 1.4174, 1.4174]]}, "struck_atom_of_the_primitive_cell": 1, "supercell_in_primitive_vectors": [[-5, 2, 2], [-2, 5, -1], [2, 1, -5]], "struck_atom_of_the_supercell": {"number": 1, "starts_at": [15.592, -9.922, -1.417]}, "supercell_after_the_kick_of_15.7_eV": {"symbols": ["Ga", "As", "Ga", "As", "Ga", "As", "Ga", "As", "Ga", "As", "Ga", "As", "Ga", "As", "Ga", "As", "Ga", "As", "Ga", "As", "Ga", "As", "Ga", "As", "Ga", "As", "Ga", "As", "Ga", "As", "Ga", "As", "Ga", "As", "Ga", "As", "Ga", "As", "Ga", "As", "Ga", "As", "Ga", "As", "Ga", "As", "Ga", "As", "Ga", "As", "Ga", "As", "Ga", "As", "Ga", "As", "Ga", "As", "Ga", "As", "Ga", "As", "Ga", "As", "Ga", "As", "Ga", "As", "Ga", "As", "Ga", "As", "Ga", "As", "Ga", "As", "Ga", "As", "Ga", "As", "Ga", "As", "Ga", "As", "Ga", "As", "Ga", "As", "Ga", "As", "Ga", "As", "Ga", "As", "Ga", "As", "Ga", "As", "Ga", "As", "Ga", "As", "Ga", "As", "Ga", "As", "Ga", "As", "Ga", "As", "Ga", "As", "Ga", "As", "Ga", "As", "Ga", "As", "Ga", "As", "Ga", "As", "Ga", "As", "Ga", "As", "Ga", "As", "Ga", "As", "Ga", "As", "Ga", "As", "Ga", "As", "Ga", "As", "Ga", "As", "Ga", "As", "Ga", "As"], "cell": [[11.3395, -8.5046, -8.5046], [11.3395, -8.5046, 8.5046], [-11.3395, -8.5046, 8.5046]], "positions": [[14.94, -11.92, -2.14], [15.32, -14.42, -2.42], [13.91, -14.22, 0.27], [15.57, -12.82, 1.41], [14.16, -17.05, 2.87], [15.59, -15.61, 4.26], [17.0, -14.2, 2.84], [18.42, -12.77, 4.23], [14.16, -19.86, 5.7], [15.58, -18.43, 7.1], [8.53, -8.51, -5.67], [9.93, -7.1, -4.25], [8.52, -11.35, -2.85], [9.9, -9.9, -1.44], [11.38, -8.61, -2.95], [12.75, -7.1, -1.51], [8.51, -14.17, -0.02], [9.89, -12.75, 1.44], [11.27, -11.32, -0.01], [12.74, -9.97, 1.44], [8.55, -16.96, 2.81], [9.87, -15.58, 4.33], [11.24, -14.15, 2.93], [12.76, -12.76, 4.26], [14.22, -11.38, 2.84], [15.59, -9.92, 4.25], [8.62, -19.8, 5.7], [9.98, -18.37, 7.11], [11.38, -16.97, 5.69], [12.79, -15.57, 7.11], [14.19, -14.17, 5.67], [15.6, -12.74, 7.08], [8.53, -22.68, 8.48], [9.92, -21.26, 9.92], [5.66, -8.53, -2.84], [7.06, -7.1, -1.43], [2.83, -14.19, 0.02], [4.24, -12.74, 1.42], [5.67, -11.35, -0.02], [7.07, -9.92, 1.41], [8.49, -8.51, -0.02], [9.97, -7.1, 1.35], [2.74, -17.11, 2.87], [4.2, -15.58, 4.19], [5.68, -14.15, 2.81], [7.07, -12.75, 4.27], [8.47, -11.33, 2.83], [9.93, -9.95, 4.25], [11.32, -8.5, 2.85], [12.75, -7.1, 4.26], [5.91, -16.75, 5.39], [7.06, -15.58, 7.14], [8.47, -14.14, 5.71], [9.93, -12.76, 7.11], [11.35, -11.35, 5.67], [12.75, -9.93, 7.09], [5.37, -19.96, 8.16], [6.91, -18.53, 9.73], [8.47, -17.07, 8.53], [9.9, -15.61, 9.91], [0.01, -11.33, 0.02], [1.42, -9.9, 1.44], [2.85, -8.5, 0.02], [4.25, -7.05, 1.43], [5.67, -5.67, -0.01], [7.12, -4.24, 1.36], [-0.01, -14.18, 2.82], [1.42, -12.76, 4.23], [2.85, -11.31, 2.85], [4.25, -9.88, 4.28], [5.66, -8.48, 2.82], [7.24, -7.14, 4.12], [2.86, -14.14, 5.67], [4.24, -12.72, 7.09], [5.67, -11.31, 5.68], [7.12, -9.92, 7.09], [8.55, -8.51, 5.67], [9.95, -7.1, 7.09], [2.58, -16.77, 8.74], [4.27, -15.58, 9.95], [5.63, -14.13, 8.51], [7.09, -12.76, 9.93], [8.53, -11.33, 8.53], [9.96, -9.94, 9.95], [5.7, -17.08, 11.3], [7.09, -15.61, 12.72], [0.0, -5.67, 0.02], [1.42, -4.24, 1.44], [2.83, -2.85, 0.0], [4.23, -1.31, 1.31], [-2.93, -11.34, 2.74], [-1.47, -9.94, 4.18], [0.0, -8.47, 2.85], [1.45, -7.07, 4.26], [2.91, -5.58, 2.89], [4.41, -3.97, 4.03], [-2.87, -14.22, 5.64], [-1.45, -12.81, 7.05], [-0.1, -11.41, 5.61], [1.27, -10.04, 7.08], [2.71, -8.61, 5.72], [3.77, -7.6, 7.71], [6.08, -5.4, 5.26], [7.21, -4.21, 7.04], [0.02, -14.17, 8.46], [1.41, -12.77, 9.91], [2.8, -11.33, 8.51], [4.25, -10.0, 9.99], [5.75, -8.59, 8.63], [7.12, -7.07, 9.93], [2.81, -14.16, 11.37], [4.24, -12.78, 12.79], [5.66, -11.39, 11.38], [7.09, -9.93, 12.75], [2.83, -17.02, 14.18], [4.24, -15.56, 15.56], [0.0, -0.01, 0.01], [1.42, 1.4, 1.43], [-2.81, -5.67, 2.84], [-1.39, -4.25, 4.24], [0.1, -2.77, 2.92], [1.61, -1.58, 4.44], [-5.66, -11.34, 5.66], [-4.24, -9.91, 7.06], [-2.82, -8.5, 5.64], [-1.41, -7.08, 7.07], [0.04, -5.64, 5.68], [1.39, -4.23, 7.19], [-2.83, -11.35, 8.45], [-1.44, -9.95, 9.92], [-0.05, -8.53, 8.5], [1.22, -7.17, 10.11], [-2.75, -14.17, 11.25], [-1.4, -12.75, 12.74], [0.01, -11.34, 11.34], [1.41, -9.94, 12.79], [0.0, -14.17, 14.18], [1.41, -12.77, 15.62], [-5.66, -5.69, 5.64], [-4.25, -4.26, 7.06], [-5.66, -8.45, 8.44], [-4.25, -7.07, 9.9], [-5.59, -11.15, 11.12], [-4.18, -9.92, 12.72]]}}, "run_times": ["r²SCAN relaxation of the crystal's own cell in VASP (2 atoms): 49 s on 16 vCPUs (AMD EPYC).", "r²SCAN relaxation in VASP (144 atoms): 254 s on 32 vCPUs (Intel Xeon).", "a leg of a r²SCAN trajectory in VASP, 9 runs (144 atoms): 1,311 to 3,700 s each on 32 vCPUs (AMD EPYC, Intel Xeon).", "r²SCAN relaxation after a trajectory, in VASP, 2 runs (144 atoms): 1,313 to 1,695 s each on 32 vCPUs (AMD EPYC).", "single points in VASP (r²SCAN, PBEsol, RPBE), 3 runs (144 atoms): 119 to 275 s each on 32 vCPUs (AMD EPYC, Intel Xeon).", "single point in VASP (r²SCAN), 4 runs (144 atoms): 268 to 301 s each on 32 vCPUs (AMD EPYC).", "single points in VASP (r²SCAN, HSE06), 3 runs (144 atoms): 1,364 to 1,868 s each on 32 vCPUs (AMD EPYC, Intel Xeon).", "r²SCAN single point in VASP, with Bader's charges by critic2 (144 atoms): 173 s on 32 vCPUs (AMD EPYC)."]}